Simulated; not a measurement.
{"formula": "K3Na(SeO3)2", "space_group": "P-3m1", "property": "effective masses", "method": {"name": "r²SCAN without spin–orbit coupling or phonons, as the bare bands' conductivity masses, averaged over each edge's carriers at 300 K", "program": "The DFT code and BoltzTraP2 26.3.1", "known_error": "We have no test on bands as narrow as its holes', whose masses depend strongly on the functional, and whose real carriers often hop as small polarons, while in our tests the electrons' masses of 12 semiconductors were 8% off HSE06's."}, "notes": ["A carrier's mass is the harmonic mean over directions.", "The distance to the next band is the least at one k-point, among the states within 0.1 eV of the edge.", "The remaining notes are on the crystal's structure and ground state.", "The gap in r²SCAN is typically 20 to 30% too narrow, by our tests."], "structure": {"cell": {"a": 5.906, "c": 6.942}, "sites": [["K", "1a", 0, 0, 0], ["K", "2d", "1/3", "2/3", 0.3528], ["Na", "1b", 0, 0, 0.5], ["Se", "2d", "1/3", "2/3", 0.8187], ["O", "6i", 0.1837, 0.8163, 0.7146]], "relaxed_in": "r²SCAN", "starting_structure": "a calculated one from the Alexandria database"}, "values": {"electron_mass_mₑ": 1.3, "electron_masses_by_direction_mₑ": {"in the ab plane": 1.2, "along c": 1.3}, "electron_density_of_states_mass_mₑ": 1.9, "effective_density_of_conduction_states_at_300_K_per_cm3": 6.6e+19, "conduction_bottom_at": "K", "distance_to_the_next_conduction_band_eV": 0.73, "hole_mass_mₑ": 11, "hole_masses_by_direction_mₑ": {"in the ab plane": 14, "along c": 7.8}, "hole_density_of_states_mass_mₑ": 10, "effective_density_of_valence_states_at_300_K_per_cm3": 8e+20, "valence_top_at": "A", "distance_to_the_next_valence_band_eV": 0.13}, "ground_state": {"method": "r²SCAN", "program": "dft", "energy_above_hull_meV_per_atom": 1, "magnetic_order": "none"}, "run_times": {"this_property": ["r²SCAN single point with band energies, 2 runs (12 atoms, 4×4×4 k-mesh): 8 s (bands at 1 k-point) and 11 s (bands at 38 k-points) on 4 vCPUs (Intel Xeon).", "r²SCAN single point with band energies, 4 runs (12 atoms, 4×4×4 k-mesh): from 4 s (bands at 120 k-points) to 15 s (bands at 320 k-points) on 16 vCPUs, summing to 36 s.", "BoltzTraP2, band interpolation and Boltzmann transport (12 atoms, 6 bands, 342 irreducible k-points): 4 s on 4 vCPUs (Intel Xeon).", "Together these used 11 vCPU-minutes."]}}